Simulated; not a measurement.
{"formula": "CsPbCl3", "space_group": "Pm-3m", "property": "the gap and the moments in a hybrid functional", "method": {"name": "a hybrid functional, starting from the crystal as relaxed in r²SCAN+rVV10", "program": "dft", "settings": {"hybrid": "r2SCANh"}, "run_in": "r²SCANh", "as_run": ["The DFT code calculated the crystal as relaxed in r²SCAN+rVV10, with no atom moved, in r²SCANh, which has 10% exact exchange at every range, with the rest of exchange and correlation from r²SCAN."], "in_general": "Bands and any moments are made self-consistent in the hybrid from the ground state's magnetic order, with atoms held and without spin–orbit coupling. The less a crystal screens, the more exact exchange it needs. In our tests against 125 nonmagnetic solids' measured gaps, HSE06 was mostly nearer where PBE0 gave under 5 eV, which averaged 0.5 too wide. PBE0 was nearer above. Beyond 6.5 eV both fell short. The DFT code gives the levels and the moments, and our own scripts find the band edges among them.", "caveats": ["Spin–orbit coupling, which is left out, may narrow this gap. In our tests on 186 insulators with lead, pooled over methods from PBE and r²SCAN to hybrids and G₀W₀, it took 0.3 eV off the gap in the median, and up to 1.4."]}, "notes": ["The DFT code calculated the crystal as relaxed in r²SCAN+rVV10, with no atom moved, in r²SCANh, which has 10% exact exchange at every range, with the rest of exchange and correlation from r²SCAN."], "values": {"band_gap_by_r²SCANh_in_eV": 2.82}, "structure": {"cell": {"a": 5.627}, "sites": [["Cs", "1a", 0, 0, 0], ["Pb", "1b", 0.5, 0.5, 0.5], ["Cl", "3c", 0, 0.5, 0.5]], "relaxed_in": "r²SCAN+rVV10", "starting_structure": "a calculated one from the Materials Project"}, "notes_on_the_results": {"notes": ["Band gap (r²SCANh): 2.82 eV, direct, at R. Spin–orbit coupling, which is left out, may narrow this gap. In our tests on 186 insulators with lead, pooled over methods from PBE and r²SCAN to hybrids and G₀W₀, it took 0.3 eV off the gap in the median, and up to 1.4. r²SCAN+rVV10's own gap is 2.31 eV, and direct."]}, "run_times": {"this_calculation": ["r²SCANh single point (5 atoms, 54 k-points): 7 s on 16 vCPUs (AMD EPYC)."]}}